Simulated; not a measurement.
{"formula": "Na2AgTiF8", "space_group": "Cmmm", "property": "refractive index and optical absorption", "method": {"name": "r²SCAN by independent particles, moved to HSE06's gap, without excitons, local fields, phonons or spin–orbit coupling", "program": "dft", "known_error": "We have no test on magnets, and in our tests on 54 other crystals with direct gaps over 1.2 eV, it missed the refractive index measured below the gap by 3% on average."}, "notes": ["The onsets share the error of HSE06's gap. We have no test on such magnets, and in our tests on 44 magnetic insulators of 3d metals HSE06 missed the measured gap by 0.7 eV on average.", "The remaining notes are on the crystal's structure and ground state.", "r²SCAN can choose the wrong magnetic order, or give one to a crystal that really has none."], "caution": "Some of these results are doubtful; see the notes after them.", "structure": {"cell": {"a": 6.825, "b": 7.115, "c": 6.854}, "sites": [["Na", "4k", 0, 0, 0.2531], ["Ag", "2b", 0.5, 0, 0], ["Ti", "2c", 0.5, 0, 0.5], ["F", "4g", 0.2072, 0, 0], ["F", "4h", 0.2273, 0, 0.5], ["F", "8n", 0, 0.319, 0.2994]], "relaxed_in": "r²SCAN", "starting_structure": "a calculated one from the Alexandria database"}, "values": {"refractive_index_at_long_wavelengths": 1.57, "electronic_permittivity": 2.46, "refractive_index_at_589_nm": 1.62, "refractive_index_at_589_nm_by_polarisation": {"along a": 1.74, "along b": 1.49, "along c": 1.63}, "birefringence_at_long_wavelengths": 0.189, "birefringence_at_589_nm": 0.254, "abbe_number": 9.0, "onset_of_direct_absorption_at_1_per_μm_eV": 3.05, "onset_above_band_gap_eV": 0.04, "onset_of_direct_absorption_at_10_per_μm_eV": 3.05, "direct_absorption_at_589_nm_per_μm": 0, "efficiency_of_an_ideal_solar_cell_0.5_μm_thick_by_direct_absorption_percent": 1.6}, "ground_state": {"method": "r²SCAN", "program": "dft", "energy_above_hull_meV_per_atom": 37, "magnetic_order": "antiferromagnetic"}, "notes_on_the_results": {"notes": ["Every transition is moved up by 1.72 eV, which makes the least direct gap 3.05 eV, as in HSE06. The band gap in HSE06 is 3.01 eV, and without phonons nothing is absorbed between the two.", "The transition across r²SCAN's least direct gap is weak: its Kane energy 2|p|²/m is 0.17 eV, as a mean over polarisations (0.30 along a, 0.00 along b and 0.21 along c). No transition at that point up to 3.0 eV higher has a mean Kane energy of 1 eV. But absorption is strong just above that gap, so the transition across the least direct gap doesn't describe the edge.", "Some polarisation reaches 1 per μm at 3.05 eV, and each has done so by 3.74 eV. But they don't all reach it at once until 4.83 eV. By axis, it is first reached at 3.05 eV along a, 3.60 eV along b and 3.05 eV along c.", "Up to 10 eV, the mean ε₂, smoothed by 0.1 eV, has 5 peaks, of which the lowest in energy and the most prominent are 2.3 at 5.3 eV, 0.92 at 6.0 eV, 3.2 at 7.8 eV and 0.82 at 9.2 eV.", "Sunlight (AM1.5G) offers 1.8 mA/cm² above the band gap of 3.01 eV, of which a film 500 nm thick on a mirror, with no reflection at its front, absorbs 0.6. With only the radiative loss of a perfect absorber with that gap, a film's efficiency would be 1.6%. That is as uncertain as the absorption near the edge.", "The shift exceeds the gap that it corrects, so the strength of the absorption near the edge is uncertain. Where that absorption is strong, the index is uncertain too, even at long wavelengths. In a magnet one shift for all transitions is crude, and those within an ion's own shell, which colour many such crystals, are missing.", "The order of its spins splits polarisations that the given structure makes alike, so the spread of the onsets is unsure, and the birefringence may owe something to that order.", "The remaining notes are on the crystal's structure and ground state.", "Without a U, the gap in r²SCAN of a compound with moments on an open d shell can be several times too narrow."]}, "run_times": {"this_property": ["HSE06 single point with band energies (24 atoms, 24 k-points, bands at 5 k-points, spin-polarised): 44 s on 16 vCPUs (AMD EPYC).", "r²SCAN single point with independent-particle optics (24 atoms, 128 k-points, 187 bands, k·p interpolation between the k-points, spin-polarised): 1.9 min on 16 vCPUs (Intel Xeon).", "r²SCAN single point with independent-particle optics (24 atoms, 128 k-points, 1 k-point for the optics, 41 empty bands, spin-polarised): 65 s on 16 vCPUs (Intel Xeon).", "Together these used 59 vCPU-minutes."]}}